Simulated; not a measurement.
{"formula": "C8H5BF3IO4", "space_group": "P-1", "property": "orbital make-up of the electronic states", "method": {"name": "r²SCAN+rVV10, with Löwdin's projections of the states", "program": "our DFT code", "known_error": "In our tests on 61 crystals, our DFT code and VASP agreed within 0.05 eV on a centre and 1 point on a share nine times in ten, but another choice of orbitals often changes a share by 10 to 60% of itself, and typically moves a centre by 0.1 eV, or by 0.3 for an early metal's d and 0.7 for a metal's p."}, "notes": ["Our DFT code projects the states on free atoms' orbitals, made orthogonal by Löwdin's method, and our own script averages over energy, so counts and shares are approximate.", "A shell's centre is the mean energy of the middle 80% of its filled states, over all its element's atoms, and its marks are the means around their 10% and 90% points. Its count includes its share of the bonds, so a formally empty shell has one too.", "What a shell has below the lowest energy that is counted, as in the 2s bands of N, O and F, is left out, so its count can be short.", "Energies are from the valence-band top, and states are counted down to −12 eV. A shell may have gaps between its marks, so its centre is a mean and needn't be a level. Weight in a distant band can pull a mark far out, and the centre too.", "The shares of the highest filled and the lowest empty state are means over any states that are degenerate with them. Those within 0.3 eV can differ, since a flatter band nearby can outweigh that state.", "The rest of the states lies in shells that aren't named, such as most elements' outer s, or in no orbital, as between the atoms.", "These states are calculated without spin–orbit coupling, which would split I 5p.", "The remaining notes are on the crystal's structure and ground state.", "In a crystal of molecules, the gap in r²SCAN+rVV10 was typically 35 to 45% narrower than by G₀W₀ in our tests."], "caution": "The crystal's structure or ground state is in some doubt; see the notes after the results.", "values": {"filled_shells": {"C 2p": {"electrons_per_atom": 2.5, "centre_eV": -4.58, "lower_mark_eV": -9.5, "upper_mark_eV": -0.8}, "H 1s": {"electrons_per_atom": 0.6, "centre_eV": -5.54, "lower_mark_eV": -9.3, "upper_mark_eV": -2.4}, "B 2p": {"electrons_per_atom": 1.3, "centre_eV": -4.69, "lower_mark_eV": -8.2, "upper_mark_eV": -2.1}, "O 2p": {"electrons_per_atom": 4.7, "centre_eV": -3.85, "lower_mark_eV": -7.6, "upper_mark_eV": -1.3}, "I 5p": {"electrons_per_atom": 3.8, "centre_eV": -3.14, "lower_mark_eV": -7.1, "upper_mark_eV": -0.2}, "F 2p": {"electrons_per_atom": 5.1, "centre_eV": -5.9, "lower_mark_eV": -9.5, "upper_mark_eV": -4.1}}, "shares_within_0.3_eV_of_the_valence_band_top_percent": {"C 2p": 50, "I 5p": 36, "O 2p": 12, "B 2p": 1, "the rest": 1}, "shares_within_0.3_eV_of_the_conduction_band_bottom_percent": {"I 5p": 54, "O 2p": 23, "C 2p": 7, "B 2p": 2, "F 2p": 1, "the rest": 13}, "shares_of_the_highest_filled_state_percent": {"C 2p": 42, "I 5p": 41, "O 2p": 15, "the rest": 1}, "shares_of_the_lowest_empty_state_percent": {"I 5p": 53, "O 2p": 22, "C 2p": 9, "B 2p": 2, "F 2p": 1, "the rest": 13}}, "structure": {"cell": {"a": 5.37, "b": 7.142, "c": 13.536, "alpha": 89.67, "beta": 88.5, "gamma": 107.39}, "sites": [["C", "2i", 0.0363, 0.2093, 0.1951], ["C", "2i", 0.0426, 0.804, 0.7064], ["C", "2i", 0.1059, 0.3015, 0.3688], ["C", "2i", 0.1874, 0.7907, 0.0772], ["C", "2i", 0.2643, 0.829, 0.1866], ["C", "2i", 0.284, 0.336, 0.1714], ["C", "2i", 0.351, 0.4296, 0.3417], ["C", "2i", 0.4406, 0.4459, 0.2439], ["H", "2i", 0.0182, 0.3069, 0.619], ["H", "2i", 0.0854, 0.8758, 0.861], ["H", "2i", 0.3537, 0.3471, 0.0952], ["H", "2i", 0.367, 0.4569, 0.7761], ["H", "2i", 0.4738, 0.5126, 0.3985], ["B", "2i", 0.0134, 0.7403, 0.5245], ["O", "2i", 0.1111, 0.3487, 0.5561], ["O", "2i", 0.0984, 0.7716, 0.2527], ["O", "2i", 0.2524, 0.8798, 0.5169], ["O", "2i", 0.4942, 0.0748, 0.8064], ["I", "2i", 0.4019, 0.9929, 0.6493], ["F", "2i", 0.0638, 0.3112, 0.9302], ["F", "2i", 0.2282, 0.9618, 0.0282], ["F", "2i", 0.3311, 0.691, 0.0313]], "relaxed_in": "r²SCAN+rVV10", "starting_structure": "a measured one from the Crystallography Open Database"}, "ground_state": {"method": "r²SCAN+rVV10", "program": "our DFT code", "energy_above_hull_meV_per_atom": 388, "magnetic_order": "none"}, "notes_on_the_results": {"notes": ["The remaining notes are on the crystal's structure and ground state.", "The crystal's relaxation moved far from the starting structure.", "Its volume ends 8% smaller and its cell's b ends 10% shorter than in the measured structure from which it began. The calculation leaves out thermal and zero-point expansion."]}, "run_times": {"this_property": ["Our DFT code, r²SCAN+rVV10 single point with density of states (44 atoms, 60 k-points, 352-point k-mesh for the density of states): 1.9 min on 16 vCPUs (AMD EPYC)."]}}